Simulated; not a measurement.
{"material": "amorphous SiO₂/largely crystalline HfO₂ with an oxide layer of 50% In and 50% La, at 10.9×10¹⁴ cations/cm²", "family": "thinner and thicker dipole layers between amorphous silica and largely crystalline hafnia", "design": {"dopant": "In", "codopant": "La", "share": 50, "cations": 12}, "added_cations_1e14_per_cm2": {"In": 5.44, "La": 5.44}, "method": "Learned potentials made this structure. NEP89 quenched the two films, and PET-MAD relaxed them, and then, with every mass set to 25 u, melted the middle of the stack at 5000 K, held it at 3200 K for 4.5 ps, cooled it to 1400 K in 9 ps and then to 100 K, and relaxed it. r²SCAN at 500 eV (PAW, Γ point, dipole correction) then relaxed it for up to 12 steps, towards 0.12 eV/Å. Atoms tagged 0 stayed where the potentials put them, and those tagged 2 moved as one body. The undoped stacks' and crystalline oxides' values were calculated beforehand in the DFT code, with the same PAW files. A threshold shift is the vacuum step of a blank, which is the same stack with a layer of HfO₂, less this stack's. The blank's layer has as many cations as this one. What HSE06 adds to the blank is taken from a blank with eight. No cell was tested for whether bonds still join the silica to the hafnia.", "check_against_measurements": "At this dose the method failed its check. With La, Al and Y, mean shifts from the blank were 0.37 V off, where predicting no shift gives 0.29, though the three came out in the measured order. From the stack with no layer, which wasn't the check's zero, they were 0.20 V off. The measured values were interpolated or scaled from other doses, and the other elements and quantities are unchecked at this one. No measured shift was compared for In. Measured with La alone, in other stacks: −55 mV for each 10¹⁴/cm² (Suarez-Segovia et al., IEEE Electron Device Letters), and −0.35 V from a cap of unknown dose (Sato et al., VLSI Symposium 2008).", "limits": "There is no silicon channel, gate metal or fixed charge, and the layer was put at the interface by hand. The potentials have no explicit long-range electrostatics. PET-MAD's energies favour large dipoles more than r²SCAN's do, so it probably exaggerates differences between layers. The slab's free faces can set its gap. The melt's height is fixed by an assumed volume for each oxide, which the added thickness mostly repeats.", "note": "This is one small glass. Its step scatters from glass to glass by 0.6 to 1.2 V, depending on the layer, so only the mean of many is a prediction. A state's shares are as the DFT code divides it among the atoms, and another division would give other shares.", "zero_of_the_shifts": "The blank only adds HfO₂ to HfO₂, which should shift nothing, yet its vacuum step lies 0.41 ± 0.05 V from that of the stack with no layer, for an unknown cause. So the zero of these shifts is unsure by about that much, and those from the blank were mostly more negative than the measured ones.", "threshold_shift_of_all_cells_V": {"mean": -0.712, "standard_error": 0.066, "cells": 126, "mean_from_the_stack_with_no_layer": -0.309}, "r2SCAN": {"vacuum_step_hafnia_less_silica_eV": -2.086, "slab_gap_eV": 3.39, "highest_filled_state_shares": {"O": 0.95, "Si": 0.04, "Hf": 0.0, "In": 0.01, "La": 0.01}, "lowest_empty_state_shares": {"O": 0.56, "Si": 0.04, "Hf": 0.04, "In": 0.3, "La": 0.06}, "threshold_shift_V": 0.015, "largest_force_left_eV_per_angstrom": 0.592, "dopants": {"In": {"effective_coordination_number": 4.72, "oxygen_bond_angstrom": 2.128, "share_of_its_oxygens_on_Si": 0.52, "share_of_its_oxygens_on_Hf": 0.41}, "La": {"effective_coordination_number": 6.25, "oxygen_bond_angstrom": 2.487, "share_of_its_oxygens_on_Si": 0.29, "share_of_its_oxygens_on_Hf": 0.61}}, "Si_O_Si_bridges": 41, "oxygens_on_one_Si": 14, "O_O_bonds": 0}, "structure_from_the_learned_potentials": {"cell_angstrom": [10.5, 10.5, 31.0], "elements": "O O O Si O O Si Si O O O O O O Si O O Si Si O O O Si O O Si Si Si Si O O O Si Si O O O O O O O O O Si O Si O O O O O O Si Si Si O Si O Si O Si O O Si O Si Si O O O O O O O Hf Hf O O O Hf O O O Hf O Hf Hf O O O O Hf O Hf O O Hf O Hf O Hf O O Hf O Hf O O O O O O Hf O O O O Hf Hf Hf O O O O O Hf O Hf O O O Hf Hf Hf O O Hf O Hf O O O O O O O In La In O In O La O O La O In O O La O O O In La O O La O In O O O", "tags": "010101000100110001111001111100000010100001110011001100111000000011110011212111122111122221111111211112222122122221112211222111121211211221221121111111111111111111111111111111", "positions_angstrom": [[1.491, 1.993, 8.962], [1.775, 4.201, 10.3], [9.067, 2.102, 5.456], [4.648, 8.713, 12.166], [9.126, 8.83, 7.614], [9.031, 5.345, 16.82], [10.117, 4.784, 8.338], [3.852, 3.66, 6.625], [1.049, 8.034, 7.68], [4.551, 8.422, 10.584], [8.272, 7.332, 5.613], [5.706, 0.946, 8.183], [7.255, 2.074, 9.972], [0.396, 10.122, 9.067], [5.2, 6.271, 7.24], [8.322, 10.027, 5.418], [3.523, 3.583, 8.185], [0.747, 0.921, 9.941], [0.156, 10.461, 15.025], [10.302, 3.735, 12.346], [7.702, 8.008, 11.784], [2.605, 4.09, 5.713], [10.39, 8.672, 8.616], [10.019, 1.684, 10.5], [5.733, 2.324, 15.087], [3.771, 2.965, 12.176], [7.351, 9.546, 11.419], [6.227, 3.164, 13.747], [1.323, 4.971, 6.087], [8.034, 4.657, 5.81], [4.728, 7.453, 6.234], [4.507, 6.543, 8.687], [7.152, 0.854, 8.934], [3.943, 8.838, 6.53], [2.317, 7.397, 10.056], [4.949, 4.838, 6.535], [9.853, 4.743, 9.916], [9.481, 3.463, 7.634], [6.614, 1.457, 5.737], [8.233, 0.871, 7.715], [0.058, 4.29, 5.348], [7.247, 9.946, 9.847], [3.406, 9.575, 12.781], [3.707, 7.81, 9.33], [1.112, 4.947, 7.715], [1.286, 8.006, 6.068], [1.706, 0.419, 11.199], [3.6, 2.55, 10.622], [4.82, 10.1, 6.103], [6.773, 6.34, 7.501], [5.38, 2.738, 12.454], [10.238, 7.769, 9.948], [9.26, 3.594, 6.016], [5.319, 1.043, 6.593], [2.61, 3.092, 9.445], [0.709, 6.076, 11.754], [1.846, 9.945, 12.455], [9.29, 6.03, 7.698], [9.034, 8.709, 5.989], [0.013, 8.662, 5.34], [8.076, 6.075, 6.617], [2.578, 8.879, 5.679], [1.52, 6.485, 5.59], [8.101, 0.973, 6.092], [7.765, 2.754, 13.488], [0.436, 4.582, 11.129], [0.969, 7.453, 10.961], [1.068, 8.572, 12.128], [3.565, 8.89, 8.108], [4.25, 2.17, 6.197], [3.346, 4.482, 12.564], [8.245, 0.137, 12.248], [6.913, 5.392, 24.954], [1.57, 3.622, 21.36], [4.201, 5.63, 25.054], [4.374, 6.542, 21.396], [7.044, 3.827, 21.643], [6.168, 0.254, 21.522], [4.076, 5.012, 20.191], [4.317, 1.727, 25.093], [8.225, 0.278, 25.096], [6.966, 8.023, 15.137], [0.347, 10.424, 21.637], [10.193, 8.961, 20.567], [6.305, 6.212, 21.004], [6.982, 7.32, 24.268], [1.418, 3.586, 23.485], [5.279, 7.342, 25.487], [10.498, 3.51, 25.073], [4.177, 8.284, 20.587], [8.468, 7.787, 19.985], [9.247, 4.122, 18.358], [9.398, 8.062, 17.358], [5.071, 8.297, 16.227], [8.279, 1.398, 22.703], [0.725, 10.428, 16.583], [9.575, 9.1, 24.889], [2.435, 6.371, 22.049], [1.066, 5.505, 20.769], [1.068, 9.149, 19.125], [7.858, 1.394, 20.753], [8.041, 8.078, 25.66], [8.328, 6.202, 23.123], [9.191, 5.129, 24.648], [5.708, 1.976, 23.66], [0.932, 1.732, 20.782], [2.731, 2.136, 24.012], [4.911, 5.417, 23.239], [6.395, 2.228, 19.689], [2.346, 5.042, 24.491], [2.995, 0.019, 25.253], [8.5, 9.033, 23.179], [6.403, 3.898, 23.506], [9.577, 9.304, 14.697], [3.341, 9.496, 22.94], [3.191, 8.809, 16.986], [10.274, 6.789, 25.134], [4.19, 8.956, 24.723], [4.255, 10.169, 21.136], [7.946, 8.906, 18.311], [4.648, 3.677, 25.568], [5.509, 0.037, 25.214], [8.036, 3.317, 24.552], [6.129, 8.304, 17.856], [0.03, 7.185, 21.425], [8.297, 6.154, 21.066], [9.526, 2.278, 19.888], [9.402, 1.821, 24.43], [1.383, 10.455, 13.957], [0.223, 0.372, 25.041], [9.743, 1.323, 15.024], [5.912, 4.219, 19.854], [6.845, 0.137, 23.588], [2.449, 10.468, 18.025], [0.196, 3.194, 17.225], [2.894, 7.37, 24.949], [1.704, 0.24, 23.52], [5.137, 3.751, 17.916], [1.31, 6.847, 23.742], [5.815, 8.791, 23.32], [0.351, 1.938, 22.948], [0.123, 5.141, 23.047], [0.852, 8.816, 23.856], [2.676, 0.964, 21.541], [9.674, 4.949, 20.235], [4.851, 7.363, 13.086], [9.12, 7.366, 15.378], [2.586, 3.628, 17.675], [8.497, 2.245, 11.585], [8.61, 10.245, 19.785], [3.783, 5.375, 14.31], [2.369, 4.428, 15.566], [5.754, 1.459, 17.583], [5.932, 4.751, 14.102], [3.32, 1.387, 16.742], [1.256, 7.36, 17.288], [7.873, 0.102, 17.123], [9.556, 1.413, 17.173], [7.937, 2.878, 17.383], [5.917, 9.741, 12.32], [10.476, 4.396, 14.707], [4.111, 0.199, 19.14], [4.616, 6.375, 15.936], [3.011, 1.963, 13.212], [3.831, 1.034, 14.74], [6.722, 4.957, 16.477], [0.578, 6.589, 15.311], [1.638, 1.612, 18.936], [7.498, 0.065, 14.456], [1.458, 5.559, 18.831], [6.903, 6.816, 13.275], [5.213, 10.15, 15.386], [7.423, 5.093, 18.948], [8.441, 5.798, 14.191]]}, "structure_after_r2SCAN": {"cell_angstrom": [10.5, 10.5, 31.0], "elements": "O O O Si O O Si Si O O O O O O Si O O Si Si O O O Si O O Si Si Si Si O O O Si Si O O O O O O O O O Si O Si O O O O O O Si Si Si O Si O Si O Si O O Si O Si Si O O O O O O O Hf Hf O O O Hf O O O Hf O Hf Hf O O O O Hf O Hf O O Hf O Hf O Hf O O Hf O Hf O O O O O O Hf O O O O Hf Hf Hf O O O O O Hf O Hf O O O Hf Hf Hf O O Hf O Hf O O O O O O O In La In O In O La O O La O In O O La O O O In La O O La O In O O O", "tags": "010101000100110001111001111100000010100001110011001100111000000011110011212111122111122221111111211112222122122221112211222111121211211221221121111111111111111111111111111111", "positions_angstrom": [[1.491, 1.993, 8.962], [1.814, 4.284, 10.218], [9.067, 2.102, 5.456], [4.818, 8.716, 12.122], [9.126, 8.83, 7.614], [9.716, 5.653, 16.567], [10.117, 4.784, 8.338], [3.852, 3.66, 6.625], [1.049, 8.034, 7.68], [4.594, 8.4, 10.57], [8.272, 7.332, 5.613], [5.706, 0.946, 8.183], [7.469, 2.071, 9.932], [0.342, 10.153, 9.05], [5.2, 6.271, 7.24], [8.322, 10.027, 5.418], [3.523, 3.583, 8.185], [1.028, 0.784, 9.962], [0.427, 10.693, 14.755], [10.444, 3.755, 12.283], [7.796, 7.95, 11.536], [2.605, 4.09, 5.713], [10.39, 8.672, 8.616], [10.633, 1.366, 11.136], [5.999, 2.428, 14.804], [3.91, 3.146, 12.064], [7.46, 9.504, 11.285], [6.454, 3.246, 13.454], [1.323, 4.971, 6.087], [8.034, 4.657, 5.81], [4.728, 7.453, 6.234], [4.507, 6.543, 8.687], [7.152, 0.854, 8.934], [3.943, 8.838, 6.53], [2.343, 7.385, 10.021], [4.949, 4.838, 6.535], [9.857, 4.7, 9.919], [9.481, 3.463, 7.634], [6.614, 1.457, 5.737], [8.233, 0.871, 7.715], [0.058, 4.29, 5.348], [7.229, 9.92, 9.739], [3.611, 9.578, 12.809], [3.731, 7.816, 9.323], [1.112, 4.947, 7.715], [1.286, 8.006, 6.068], [2.266, 0.114, 10.846], [3.606, 2.599, 10.576], [4.82, 10.1, 6.103], [6.773, 6.34, 7.501], [5.518, 2.845, 12.218], [10.268, 7.792, 9.964], [9.26, 3.594, 6.016], [5.319, 1.043, 6.593], [2.608, 3.114, 9.419], [0.752, 6.114, 11.736], [2.087, 9.932, 12.29], [9.29, 6.03, 7.698], [9.034, 8.709, 5.989], [0.013, 8.662, 5.34], [8.076, 6.075, 6.617], [2.578, 8.879, 5.679], [1.52, 6.485, 5.59], [8.101, 0.973, 6.092], [7.949, 2.734, 13.193], [0.507, 4.643, 11.084], [1.028, 7.488, 10.944], [1.204, 8.595, 12.106], [3.565, 8.89, 8.108], [4.25, 2.17, 6.197], [3.561, 4.693, 12.369], [8.405, 0.079, 12.03], [7.427, 5.453, 24.532], [2.08, 3.68, 20.953], [4.715, 5.69, 24.632], [4.852, 6.614, 20.979], [7.529, 3.729, 21.214], [6.653, 0.365, 21.103], [4.537, 5.135, 19.727], [4.832, 1.788, 24.671], [8.739, 0.339, 24.674], [7.321, 8.119, 14.824], [0.906, 10.478, 21.261], [10.613, 9.075, 20.202], [6.776, 6.189, 20.69], [7.497, 7.381, 23.845], [1.933, 3.646, 23.062], [5.794, 7.403, 25.064], [11.013, 3.57, 24.651], [4.717, 8.356, 20.171], [8.884, 7.904, 19.593], [9.868, 4.354, 18.01], [9.758, 8.324, 16.979], [5.47, 8.367, 15.952], [8.804, 1.456, 22.286], [1.075, 10.595, 16.272], [10.09, 9.161, 24.467], [2.908, 6.458, 21.613], [1.481, 5.555, 20.418], [1.475, 9.241, 18.746], [8.28, 1.59, 20.366], [8.556, 8.139, 25.238], [8.842, 6.263, 22.7], [9.705, 5.19, 24.225], [6.222, 2.037, 23.238], [1.442, 1.793, 20.389], [3.246, 2.197, 23.589], [5.425, 5.477, 22.817], [6.807, 2.319, 19.247], [2.861, 5.103, 24.068], [3.51, 0.079, 24.831], [9.014, 9.094, 22.756], [6.917, 3.959, 23.083], [9.852, 9.544, 14.399], [3.859, 9.578, 22.51], [3.529, 8.855, 16.591], [10.788, 6.85, 24.711], [4.705, 9.017, 24.301], [4.755, 10.252, 20.693], [8.332, 9.101, 17.994], [5.162, 3.738, 25.146], [6.023, 0.098, 24.791], [8.55, 3.377, 24.13], [6.523, 8.473, 17.564], [0.455, 7.257, 20.978], [8.768, 6.266, 20.632], [9.994, 2.313, 19.332], [9.916, 1.882, 24.008], [1.608, 10.688, 13.643], [0.737, 0.433, 24.618], [10.028, 1.546, 14.818], [6.397, 4.316, 19.423], [7.359, 0.197, 23.165], [2.829, 10.528, 17.626], [0.7, 3.334, 16.82], [3.408, 7.431, 24.527], [2.219, 0.301, 23.098], [5.62, 3.906, 17.534], [1.825, 6.908, 23.32], [6.33, 8.852, 22.898], [0.853, 2.014, 22.529], [0.65, 5.214, 22.628], [1.367, 8.877, 23.434], [3.19, 1.065, 21.112], [10.102, 4.915, 20.023], [5.045, 7.397, 13.064], [9.479, 7.588, 15.009], [3.064, 3.738, 17.346], [8.862, 2.227, 11.402], [9.066, 10.37, 19.495], [4.138, 5.619, 14.087], [2.689, 4.841, 15.398], [6.088, 1.569, 17.185], [6.254, 4.848, 13.771], [3.668, 1.474, 16.382], [1.569, 7.39, 16.883], [8.201, 0.339, 16.89], [9.959, 1.59, 17.018], [8.485, 3.202, 16.959], [6.075, 9.736, 12.22], [10.916, 4.557, 14.538], [4.53, 0.256, 18.722], [5.14, 6.418, 15.76], [3.176, 2.254, 13.202], [4.153, 1.016, 14.398], [7.274, 5.101, 16.137], [0.955, 6.915, 14.83], [2.109, 1.716, 18.554], [7.813, 0.286, 14.225], [1.655, 5.504, 18.442], [7.165, 6.785, 13.075], [5.58, 10.249, 15.144], [7.971, 5.239, 18.643], [8.733, 5.85, 14.084]]}, "run_times": ["melt and quench of 2 cells with the learned potential PET-MAD, 64 runs (174 atoms): 2,218 to 4,965 s each on 4 vCPUs (AMD EPYC, Intel Xeon).", "r²SCAN relaxation, 128 runs (174 atoms): 149 to 1,180 s each on 16 vCPUs (AMD EPYC, Intel Xeon).", "HSE06 single point, 4 runs (174 atoms): 470 to 795 s each on 16 vCPUs (AMD EPYC, Intel Xeon)."]}